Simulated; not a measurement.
{"formula": "MnAl6", "space_group": "Cmcm", "property": "phonon spectrum", "method": {"name": "harmonic phonons by finite displacements in r²SCAN", "program": "The DFT code for the forces and phonopy 4.13 for the interpolation, with our own scripts for the force constants and sums", "known_error": "In our tests on crystals that r²SCAN makes magnetic metals, the highest optical frequency at Γ, without any longitudinal shift, was typically 4% from the measured one and at worst 19% (12 crystals), but it gave a stable ferromagnet (hcp Co) a large imaginary mode in two programs."}, "notes": ["The force constants are from frozen waves at 6 distinct wavevectors, on a superlattice that is at least 9 Å across.", "The electrons are smeared by 0.15 eV, which weakens any anomaly that comes from the Fermi surface.", "On a superlattice under 10 Å across the displacements may be off by 5% or more, since it has few of the long waves on which they rest.", "The sums over the modes are given whether or not the crystal survives to each temperature, and leave out anharmonicity, thermal expansion, the electrons' part and the spins' part.", "The k-points can move a metal's low modes far: in our tests a denser mesh raised one by half in one metal, and made a large imaginary one real in another.", "An instability that the Fermi surface causes between the calculated wavevectors could be missed, as could a weak one to a uniform strain.", "The Debye temperature is that of a Debye spectrum with the same mean frequency, and can lie far from the usual one, which rests on the sound waves.", "The dispersion's lines are in the reciprocal axes of the conventional cell, and run from Γ up to the wave that doubles the primitive cell. A point with * is interpolated, which is least sure for the lowest branches, and can make a real mode imaginary. On a superlattice under 10 Å across, a low mode with * can be off by half or more, as one was in our test of HfVGe.", "Wavevectors q are in the reciprocal axes of the conventional cell.", "The remaining notes are on the crystal's structure and ground state.", "r²SCAN can give a metal moments that are too large, or that the real one lacks, and can choose the wrong order."], "structure": {"cell": {"a": 7.502, "b": 6.427, "c": 8.815}, "sites": [["Mn", "4c", 0, 0.0382, 0.25], ["Al", "8e", 0.1748, 0, 0], ["Al", "8f", 0, 0.3581, 0.1001], ["Al", "8g", 0.1835, 0.7111, 0.25]], "relaxed_in": "r²SCAN", "starting_structure": "a calculated one from the Materials Project"}, "values": {"has_imaginary_modes": false, "highest_frequency_cm-1": 450, "optical_frequencies_at_gamma_cm-1": [87, 109, 125, 128, 135, 150, 167, 176, 193, 196, 204, 215, 221, 227, 234, 244, 248, 251, 252, 270, 271, 279, 280, 287, 293, 298, 305, 308, 318, 320, 331, 333, 349, 351, 354, 367, 377, 427, 447], "frequencies_at_zone_boundary_cm-1": {"q = (1/2, 1/2, 0)": [53, 130, 132, 136, 136, 153, 171, 176, 176, 177, 183, 189, 200, 201, 202, 212, 214, 220, 227, 241, 249, 253, 255, 260, 267, 271, 275, 279, 283, 298, 299, 309, 317, 330, 335, 337, 343, 361, 391, 393, 419, 449], "q = (1, 0, 0)": [65, 123, 135, 143, 160, 161, 163, 179, 187, 196, 198, 198, 198, 204, 206, 209, 218, 223, 226, 231, 241, 249, 253, 259, 261, 268, 275, 277, 285, 300, 308, 318, 323, 330, 333, 335, 346, 350, 369, 371, 413, 447], "q = (0, 0, 1/2)": [67, 67, 87, 87, 111, 111, 123, 123, 156, 156, 169, 169, 184, 184, 230, 230, 231, 231, 244, 244, 264, 264, 271, 271, 280, 280, 280, 280, 300, 300, 320, 320, 326, 326, 335, 335, 353, 353, 373, 373, 440, 440], "q = (1/2, 1/2, 1/2)": [79, 79, 136, 136, 160, 160, 172, 172, 179, 179, 184, 184, 195, 195, 214, 214, 223, 223, 239, 239, 247, 247, 257, 257, 268, 268, 272, 272, 300, 300, 305, 305, 311, 311, 340, 340, 354, 354, 392, 392, 438, 438], "q = (1, 0, 1/2)": [100, 100, 136, 136, 155, 155, 169, 169, 191, 191, 196, 196, 211, 211, 216, 216, 222, 222, 229, 229, 236, 236, 262, 262, 269, 269, 270, 270, 292, 292, 313, 313, 327, 327, 333, 333, 345, 345, 370, 370, 435, 435]}, "dispersion_cm-1": {"(ζ, 0, 0)": {"ζ = 0": [0, 0, 0, 87, 109, 125, 128, 135, 150, 167, 176, 193, 196, 204, 215, 221, 227, 234, 244, 248, 251, 252, 270, 271, 279, 280, 287, 293, 298, 305, 308, 318, 319, 331, 333, 349, 351, 354, 367, 377, 427, 447], "ζ = 1/2*": [42, 101, 112, 119, 139, 158, 160, 160, 162, 181, 185, 191, 199, 199, 209, 213, 222, 233, 239, 241, 248, 250, 255, 261, 266, 270, 271, 284, 287, 288, 294, 295, 321, 331, 339, 345, 350, 360, 385, 392, 418, 447], "ζ = 1": [65, 123, 135, 143, 160, 161, 163, 179, 187, 196, 198, 198, 198, 204, 206, 209, 218, 223, 226, 231, 241, 249, 253, 259, 261, 268, 275, 277, 285, 300, 308, 318, 323, 330, 333, 335, 346, 350, 369, 371, 413, 447]}, "(0, ζ, 0)": {"ζ = 0": [0, 0, 0, 87, 109, 125, 128, 135, 150, 167, 176, 193, 196, 204, 215, 221, 227, 234, 244, 248, 251, 252, 270, 271, 279, 280, 287, 293, 298, 305, 308, 318, 319, 331, 333, 349, 351, 354, 367, 377, 427, 447], "ζ = 1/2*": [50, 111, 117, 132, 143, 154, 154, 158, 172, 184, 189, 190, 195, 202, 202, 202, 219, 220, 221, 247, 254, 258, 260, 265, 271, 279, 286, 298, 298, 299, 304, 313, 325, 326, 331, 341, 348, 355, 368, 371, 423, 450], "ζ = 1": [65, 123, 135, 143, 160, 161, 163, 179, 187, 196, 198, 198, 198, 204, 206, 209, 218, 223, 226, 231, 241, 249, 253, 259, 261, 268, 275, 277, 285, 300, 308, 318, 323, 330, 333, 335, 346, 350, 369, 371, 413, 447]}, "(0, 0, ζ)": {"ζ = 0": [0, 0, 0, 87, 109, 125, 128, 135, 150, 167, 176, 193, 196, 204, 215, 221, 227, 234, 244, 248, 251, 252, 270, 271, 279, 280, 287, 293, 298, 305, 308, 318, 319, 331, 333, 349, 351, 354, 367, 377, 427, 447], "ζ = 1/4*": [35, 45, 61, 93, 98, 120, 131, 137, 144, 161, 177, 188, 189, 190, 213, 226, 230, 236, 246, 251, 252, 259, 268, 271, 277, 281, 284, 287, 303, 306, 310, 318, 322, 329, 332, 345, 351, 354, 369, 376, 432, 446], "ζ = 1/2": [67, 67, 87, 87, 111, 111, 123, 123, 156, 156, 169, 169, 184, 184, 230, 230, 231, 231, 244, 244, 264, 264, 271, 271, 280, 280, 280, 280, 300, 300, 320, 320, 326, 326, 335, 335, 353, 353, 373, 373, 440, 440]}}, "density_of_states": {"bin_width_cm-1": 25, "percent_of_modes": [0, 0, 2, 2, 3, 5, 8, 12, 9, 9, 12, 10, 8, 8, 4, 4, 1, 4]}, "mean_frequency_cm-1": 249, "mean_frequency_by_element_cm-1": {"Mn": 242, "Al": 250}, "debye_temperature_of_the_mean_frequency_K": 478, "widest_gap_cm-1": 20, "branch_groups": [{"branches": 40, "range_cm-1": [0, 393], "kinetic_energy_percent": {"Al": 85, "Mn": 15}}, {"branches": 2, "range_cm-1": [413, 450], "kinetic_energy_percent": {"Al": 95}}], "zero_point_energy_meV_per_atom": 46.3, "vibrational_free_energy_meV_per_atom": {"50 K": 46, "100 K": 45, "200 K": 34, "298 K": 13, "600 K": -89, "1000 K": -283}, "vibrational_entropy_J_per_K_mol_atoms": {"50 K": 1.1, "100 K": 5.3, "200 K": 15.6, "298 K": 23.8, "600 K": 40.1, "1000 K": 52.6}, "isochoric_heat_capacity_J_per_K_mol_atoms": {"50 K": 2.8, "100 K": 10.3, "200 K": 19.0, "298 K": 21.9, "600 K": 24.1, "1000 K": 24.6}, "isochoric_specific_heat_at_298_K_J_per_g_K": 0.707, "mean_on_site_force_constant_N_per_m": {"Mn": 205, "Al": 113}, "rms_displacement_along_one_axis_at_298_K_Å": {"Mn": 0.062, "Al": 0.094}, "rms_displacement_along_one_axis_at_0_K_Å": {"Mn": 0.038, "Al": 0.055}, "rms_displacement_by_axis_at_298_K_Å": {"Mn": {"a": 0.063, "b": 0.06, "c": 0.063}, "Al": {"a": 0.081, "b": 0.098, "c": 0.101}}}, "ground_state": {"method": "r²SCAN", "program": "dft", "energy_above_hull_meV_per_atom": 16, "magnetic_order": "antiferromagnetic"}, "notes_on_the_results": {"notes": ["The zone's boundary is listed only where a wave doubles the cell. The softest mode there has 100% of its kinetic energy on Al. Al moves furthest.", "The forces are those of its calculated antiferromagnetic order at 0 K."]}, "run_times": {"this_property": ["r²SCAN single point, 57 runs (spin-polarised): from 32 s (14 atoms, 256 k-points) to 4.5 min (28 atoms, 128 k-points) on 16 vCPUs, summing to 1.9 h.", "phonopy, phonon spectrum and thermal properties from given force constants (14 atoms): 2 s on 4 vCPUs (AMD EPYC).", "phonopy, phonon density of states from given force constants (14 atoms): 1 s on 4 vCPUs (AMD EPYC).", "phonopy, phonon dispersion from given force constants (14 atoms): 1 s on 4 vCPUs (AMD EPYC).", "Together these used 31 vCPU-hours."]}}